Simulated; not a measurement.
{"formula": "Y3BiO7", "space_group": "P-1", "property": "band gap under pressure", "method": {"name": "r²SCAN, from cells of slightly less and more volume with the shape and atoms relaxed, at 0 K", "program": "dft", "known_error": "In our tests of r²SCAN on nine mostly stiff crystals without moments, the gap's dE/d ln V was on average 1.0 eV from the measured one and its dE/dP 7 meV per GPa, though a soft crystal's error per GPa can be many times that."}, "notes": ["The slopes leave out spin–orbit coupling, which can change them.", "The remaining notes are on the crystal's structure and ground state.", "The gap in r²SCAN is typically 20 to 30% too narrow, by our tests."], "caution": "The crystal's structure or ground state is in some doubt; see the notes after the results.", "structure": {"cell": {"a": 6.497, "b": 6.488, "c": 7.643, "alpha": 73.1, "beta": 89.69, "gamma": 81.3}, "sites": [["Y", "2i", 0.2651, 0.4768, 0.3869], ["Y", "2i", 0.271, 0.4629, 0.8827], ["Y", "2i", 0.462, 0.9944, 0.2516], ["Bi", "1a", 0, 0, 0], ["Bi", "1b", 0, 0, 0.5], ["O", "2i", 0.0672, 0.6517, 0.6206], ["O", "2i", 0.0741, 0.6708, 0.0366], ["O", "2i", 0.1209, 0.9013, 0.2754], ["O", "2i", 0.2964, 0.0712, 0.5145], ["O", "2i", 0.2996, 0.0759, 0.9517], ["O", "2i", 0.4436, 0.3515, 0.1671], ["O", "2i", 0.4545, 0.3624, 0.6555]], "relaxed_in": "r²SCAN", "starting_structure": "a guess, made by putting other elements into another crystal's structure, and relaxing or resizing it with learned potentials"}, "values": {"gap_slope_with_pressure_meV_per_GPa": 23.9, "gap_slope_with_log_volume_eV": -3.6, "least_direct_gap_slope_with_log_volume_eV": -3.6, "hydrostatic_bulk_modulus_GPa": 150}, "ground_state": {"method": "r²SCAN", "program": "dft", "energy_above_hull_meV_per_atom": 0, "band_gap_eV": 2.09, "band_gap_with_spin_orbit_eV": 2.13, "magnetic_order": "none"}, "notes_on_the_results": {"notes": ["With 2% less and more volume (steps of 0.02 in ln V), and the shape and atoms relaxed, the pressure changes by +3.16 and −2.86 GPa, which is a bulk modulus of 150 GPa. Each 1% of volume changes a by 0.29%, b by 0.33% and c by 0.35%, and the angles too.", "The r²SCAN gap changes by +73 meV when squeezed and by −71 meV when stretched, so dE/d ln V is −3.60 eV and dE/dP is 23.9 meV per GPa.", "The least direct gap changes by +73 meV when squeezed and by −71 meV when stretched, so its dE/d ln V is −3.60 eV and its dE/dP is 23.9 meV per GPa.", "The remaining notes are on the crystal's structure and ground state.", "Learned potentials relaxed some other structures of this formula and put them higher, and DFT didn't calculate them, so one may still be lower."]}, "run_times": {"this_property": ["r²SCAN relaxation in a fixed cell, 9 runs (22 atoms, 144 k-points): from 29 s to 43 s (both of those: 5 steps) on 16 vCPUs (AMD EPYC), summing to 5.5 min.", "r²SCAN single point with band energies, 3 runs (22 atoms, 36 k-points, bands at 84 k-points): 12 to 15 s each on 16 vCPUs (AMD EPYC), summing to 39 s.", "Together these used 98 vCPU-minutes."]}}